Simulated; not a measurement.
{"formula": "Sr2Ti6O11N2", "space_group": "Cm", "property": "relaxed structure and formation energy", "method": {"name": "r²SCAN", "program": "dft", "known_error": "On oxides and halides in our tests, it missed measured formation enthalpies by 0.07 eV per atom and volumes by 1% on average. Its competing phases and elements may have used any of our builds. Put on one zero, their energies agreed within 0.13 meV per atom in nine of ten, but about one magnetic run in fifty ended in another state."}, "notes": ["A learned potential took the relaxation's first steps, and DFT finished it. No distortion of lower symmetry was looked for, except any that an order of spins or orbitals brings, so the crystal may be unstable against one.", "The hull is built from a list of measured and predicted phases of these elements, in the same method. Most of those were relaxed by a learned potential and then loosely by DFT, which in a few left the potential's cell as it was.", "In our tests the cohesive energies of 22 transition metals missed by 0.4 eV per atom on average, and a compound carries its elements' errors in proportion.", "A label such as Sr1 counts that element's sites, in the structure's order.", "The relaxed crystal is itself among the listed phases, one from the Materials Project.", "The gap in r²SCAN is typically 20 to 30% too narrow, by our tests."], "caution": "Some of these results are doubtful; see the notes after them.", "structure": {"cell": {"a": 14.854, "b": 3.848, "c": 9.23, "beta": 99.22}, "sites": [["Sr", "2a", 0, 0, 0], ["Sr", "2a", 0.0907, 0, 0.5389], ["Ti", "2a", 0.3032, 0, 0.9863], ["Ti", "2a", 0.3841, 0, 0.3098], ["Ti", "2a", 0.4256, 0, 0.6696], ["Ti", "2a", 0.6668, 0, 0.8524], ["Ti", "2a", 0.7202, 0, 0.1931], ["Ti", "2a", 0.7804, 0, 0.521], ["O", "2a", 0.3052, 0, 0.5201], ["O", "2a", 0.3957, 0, 0.8561], ["O", "2a", 0.4357, 0, 0.1494], ["O", "2a", 0.479, 0, 0.4711], ["O", "2a", 0.5484, 0, 0.749], ["O", "2a", 0.619, 0, 0.0438], ["O", "2a", 0.6752, 0, 0.3689], ["O", "2a", 0.7074, 0, 0.6548], ["O", "2a", 0.7969, 0, -0.0051], ["O", "2a", 0.8509, 0, 0.3321], ["O", "2a", 0.9069, 0, 0.6442], ["N", "2a", 0.1901, 0, 0.8611], ["N", "2a", 0.256, 0, 0.1792]], "relaxed_in": "r²SCAN", "before_relaxation": {"source": "a calculated one from the Materials Project", "space_group": "Cm", "cell": {"a": 14.98, "b": 3.879, "c": 9.274, "beta": 98.71}, "sites": [["Sr", "2a", 0, 0, 0], ["Sr", "2a", 0.0963, 0, 0.5384], ["Ti", "2a", 0.3033, 0, 0.995], ["Ti", "2a", 0.3859, 0, 0.3162], ["Ti", "2a", 0.429, 0, 0.6744], ["Ti", "2a", 0.6685, 0, 0.8619], ["Ti", "2a", 0.7212, 0, 0.2024], ["Ti", "2a", 0.7848, 0, 0.5301], ["O", "2a", 0.3078, 0, 0.527], ["O", "2a", 0.3943, 0, 0.8595], ["O", "2a", 0.4362, 0, 0.1528], ["O", "2a", 0.4823, 0, 0.4755], ["O", "2a", 0.5505, 0, 0.7593], ["O", "2a", 0.6198, 0, 0.0556], ["O", "2a", 0.6774, 0, 0.3805], ["O", "2a", 0.7113, 0, 0.6659], ["O", "2a", 0.7973, 0, 0.0034], ["O", "2a", 0.853, 0, 0.3386], ["O", "2a", 0.9105, 0, 0.6497], ["N", "2a", 0.1897, 0, 0.8728], ["N", "2a", 0.2572, 0, 0.1894]]}}, "values": {"formation_energy_eV_per_atom": -3.079, "energy_above_hull_meV_per_atom": 38, "cohesive_energy_eV_per_atom": 6.53, "band_gap_eV": 2.18, "gap_is_direct": true, "least_direct_gap_eV": 2.18, "density_g_per_cm3": 4.25, "volume_Å3_per_atom": 12.4, "magnetic_order": "none", "dimensions_of_bonding": 3, "is_polar": true, "nearest_neighbours_Å": {"Ti–O": 1.77, "Ti–N": 1.88, "Sr–O": 2.55}, "neighbours": {"Sr1": "9 O (6 at 2.60 to 2.68 and 3 at 3.01 to 3.18 Å) [1 more O at 3.35 Å]", "Sr2": "9 O at 2.55 to 3.04 Å and 1 N at 3.10 Å [1 more O at 3.22 Å]", "Ti1": "2 N at 1.88 and 2.02 Å and 4 O (2 at 1.93, 1 at 1.96 and 1 at 2.28 Å) [TiN₂O₄ octahedron, uneven bonds, angles 78 to 106°]", "Ti2": "5 O (4 at 1.77 to 2.01 and 1 at 2.42 Å) and 1 N at 2.08 Å [TiO₅N octahedron, uneven bonds, angles 76 to 107°]", "Ti3 and Ti6": "6 O at 1.77 to 2.17 Å [TiO₆ octahedron, uneven bonds, angles 80 to 108°]", "Ti4": "4 O (1 at 1.86, 2 at 2.01 and 1 at 2.16 Å) and 2 N at 1.95 Å [TiO₄N₂ octahedron, uneven bonds, angles 81 to 101°]", "Ti5": "4 O (2 at 1.85 to 1.87 and 2 at 2.15 to 2.30 Å) and 2 N at 2.01 Å [TiO₄N₂ octahedron, uneven bonds, angles 77 to 107°]", "O1": "4 Ti (2 at 1.96, 1 at 2.08 and 1 at 2.42 Å)", "O2": "2 Ti at 1.84 and 1.96 Å (150° apart) and 2 Sr at 2.68 Å", "O3 and O4": "2 Ti (1 at 1.77 to 1.88 and 1 at 2.11 to 2.28 Å) (96 to 110° apart) and 2 Sr at 2.55 to 2.63 Å", "O5": "2 Ti at 1.85 and 1.86 Å (173° apart) and 4 Sr (2 at 2.87 and 2 at 3.18 Å)", "O6 and O7": "2 Ti at 1.85 to 2.01 Å (106 to 107° apart) and 2 Sr at 2.60 to 2.89 Å", "O8": "2 Ti at 1.77 and 2.01 Å (160° apart) and 2 Sr at 2.69 Å", "O9": "4 Ti (2 at 1.93, 1 at 2.16 and 1 at 2.30 Å) and 1 Sr at 3.01 Å", "O10": "4 Ti (2 at 2.01, 1 at 2.15 and 1 at 2.17 Å)", "O11": "3 Ti (2 at 1.95 and 1 at 2.03 Å) and 1 Sr at 3.04 Å", "N1": "3 Ti (1 at 1.88 and 2 at 1.95 Å) and 1 Sr at 3.10 Å", "N2": "4 Ti (2 at 2.01, 1 at 2.02 and 1 at 2.08 Å)"}, "shortest_distances_of_other_pairs_Å": {"Ti–Ti": 2.92, "Sr–Ti": 3.44, "Sr–Sr": 3.85}, "lowest_mixture_of_other_formulas": [{"formula": "SrTiO3", "space_group": "I4/mcm", "share_of_atoms": 0.476, "formation_energy_eV_per_atom": -3.454, "structure_is_from": "the Materials Project"}, {"formula": "TiO2", "space_group": "I4_1/amd", "share_of_atoms": 0.357, "formation_energy_eV_per_atom": -3.326, "structure_is_from": "the Materials Project"}, {"formula": "Ti8N9", "space_group": "P-1", "share_of_atoms": 0.152, "formation_energy_eV_per_atom": -1.872, "structure_is_from": "our own calculations"}, {"formula": "N2", "space_group": "Pa-3", "share_of_atoms": 0.015, "formation_energy_eV_per_atom": -0.016, "structure_is_from": "the Materials Project"}], "energy_above_that_mixture_meV_per_atom": 38}, "notes_on_the_results": {"notes": ["Through its 9 O, Sr1 shares faces with 2 Sr and 2 Ti, edges with 1 Sr and 4 Ti, and corners with 2 Sr and 6 Ti. Through its 9 O and 1 N, Sr2 shares faces with 2 Sr and 4 Ti, edges with 1 Sr and 2 Ti, and corners with 2 Sr and 6 Ti. Through its 4 to 6 O and 0 to 2 N, each Ti shares faces with 0 to 2 Sr, edges with 0 to 2 Sr and 3 to 6 Ti, and corners with 0 to 5 Sr and 2 to 4 Ti (Ti–O/N–Ti 147 to 173°).", "The formation energy is relative to fcc Sr (ferromagnetic in r²SCAN, unlike the real metal; the moments lower that metal by about 8 meV per Sr atom), ω-Ti (lower in r²SCAN than its usual form), O₂ molecules and N₂ molecules.", "The TiO₂ in the mixture lies 14 meV per atom below its usual form, which is in space group P4_2/mnm (COD 9001681).", "Learned potentials relaxed some other structures of this formula and put them higher, and DFT didn't calculate them, so one may still be lower.", "No moments survive from a start with parallel spins.", "The band gap is direct, at Γ."]}, "run_times": {"relaxation_and_ground_state": ["The learned potential PET-MAD, first guess at the structure, which DFT may not use (21 atoms): 17 s on 4 vCPUs (AMD EPYC).", "r²SCAN single point, 2 runs (21 atoms): 21 s (144 k-points) and 40 s (48 k-points, spin-polarised) on 4 vCPUs.", "r²SCAN relaxation (21 atoms, 48 k-points, 8 steps): 65 s on 4 vCPUs (Intel Xeon Platinum 8488C).", "r²SCAN single point with band energies, 2 runs (21 atoms, 48 k-points): 13 s (bands at 27 k-points) and 20 s (bands at 88 k-points) on 16 vCPUs (AMD EPYC).", "Together these used 18 vCPU-minutes."]}}